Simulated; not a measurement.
{"material": "amorphous Si₆₂Mg₁₇Ba₁₁Al₁₀ oxynitride with 20% N", "nominal_atomic_percent": {"Al": 3.97, "Ba": 4.37, "Mg": 6.75, "N": 12.06, "O": 48.23, "Si": 24.62}, "how_its_cells_were_made": "The learned potential PET-MAD-S 1.6 cooled 6 melts of about 100 atoms (starting temperature 3700 to 4300 K) at 80 to 94 K/ps, with its pressure corrected to DFT's, to 45% of their starting temperature, and then to 300 K in a few ps. VASP, in r²SCAN+rVV10 without spin, then relaxed each glass's atoms and volume at 0 K. Springs kept the hot anions from pairing. So fast a quench leaves more disorder than a real glass has, and the composition may really crystallise or unmix.", "cell": "Number 6 of 6. One cell's values scatter about the glass's.", "atoms_in_the_cell": {"Al": 4, "Ba": 4, "Mg": 6, "N": 12, "O": 48, "Si": 25}, "structure": {"method": "A learned potential's quench, last relaxed in r²SCAN+rVV10 by our DFT code.", "cubic_cell_side_angstrom": 10.846, "positions_angstrom": {"Al": [[3.35, 4.15, 9.49], [10.69, 7.47, 2.16], [2.13, 2.0, 8.2], [4.98, 8.25, 10.17]], "Ba": [[3.04, 3.46, 4.72], [7.82, 9.18, 0.98], [0.51, 8.4, 5.58], [7.6, 3.23, 4.2]], "Mg": [[6.74, 1.65, 7.17], [8.84, 5.37, 7.51], [10.78, 0.59, 9.32], [1.28, 5.59, 8.03], [5.3, 5.97, 3.8], [9.98, 8.09, 8.64]], "N": [[7.88, 8.29, 4.69], [0.33, 4.44, 3.66], [3.34, 8.83, 9.51], [0.36, 6.04, 0.99], [10.28, 0.61, 0.46], [4.81, 5.4, 5.76], [9.82, 3.95, 6.21], [8.78, 1.4, 6.69], [7.74, 9.82, 6.58], [3.83, 7.38, 4.35], [5.2, 0.36, 7.74], [3.54, 0.09, 0.53]], "O": [[6.3, 3.3, 6.5], [2.14, 4.41, 1.51], [6.67, 4.1, 1.58], [2.17, 3.8, 8.2], [7.2, 5.78, 3.96], [9.46, 1.68, 2.88], [2.99, 6.91, 1.59], [8.83, 5.11, 0.41], [2.42, 5.66, 9.99], [4.69, 4.6, 10.78], [9.62, 6.29, 4.94], [3.39, 7.19, 7.23], [2.97, 1.46, 6.73], [9.45, 7.62, 10.47], [4.48, 10.68, 5.18], [3.01, 9.28, 2.61], [1.1, 7.93, 8.1], [10.28, 5.67, 9.02], [1.88, 0.38, 9.2], [1.32, 9.59, 0.35], [5.28, 2.11, 4.13], [5.75, 1.06, 10.33], [6.99, 4.05, 9.83], [3.42, 2.36, 9.79], [0.77, 0.27, 2.85], [4.75, 4.58, 8.4], [2.85, 9.69, 6.94], [6.82, 5.47, 7.87], [9.61, 10.4, 4.46], [8.37, 2.47, 0.6], [4.47, 4.67, 2.75], [5.25, 10.71, 2.62], [4.54, 2.45, 1.35], [9.86, 10.05, 8.3], [1.2, 7.55, 3.3], [9.04, 7.05, 2.52], [7.07, 0.2, 4.24], [6.24, 9.35, 9.61], [7.62, 0.52, 8.8], [0.32, 1.92, 7.82], [10.27, 9.14, 1.93], [5.81, 7.81, 6.44], [8.56, 7.39, 7.29], [5.8, 6.73, 9.95], [0.17, 1.69, 5.13], [10.75, 3.24, 1.18], [5.08, 8.69, 1.04], [1.01, 5.75, 6.06]], "Si": [[2.13, 5.85, 0.72], [2.67, 8.43, 8.01], [0.57, 4.43, 2.06], [5.44, 0.55, 4.07], [8.08, 9.98, 4.91], [7.74, 3.93, 0.39], [7.41, 8.15, 6.42], [3.91, 0.12, 6.7], [4.3, 1.52, 0.05], [6.06, 0.02, 9.1], [8.63, 10.83, 7.59], [2.53, 10.15, 10.25], [2.82, 7.71, 3.05], [9.76, 1.97, 1.26], [10.7, 5.01, 5.18], [8.4, 6.82, 3.98], [10.18, 2.31, 6.53], [4.39, 7.04, 5.92], [9.93, 6.08, 10.57], [4.21, 9.88, 1.71], [5.67, 4.68, 6.95], [5.02, 3.99, 1.44], [5.93, 5.24, 9.41], [0.32, 10.37, 1.4], [10.47, 0.84, 3.87]]}}, "density": {"method": "The volume that VASP's r²SCAN+rVV10 gave after the learned potential's quench.", "known_error": "It was 4% from the measured density (root mean square) in 45 oxide glasses and dense films.", "g_per_cm3": 3.18}, "thermal_conductivity": {"method": "Calculated by the harmonic theory of Allen and Feldman, in r²SCAN+rVV10 without spin, by our plane-wave PAW DFT code. That relaxed the cell's atoms again at its volume, to 0.003 eV/Å, and found its force constants by perturbation theory, at 500 eV and Γ. They were interpolated to 4×4×4 wavevectors, with the long-ranged forces of the Born charges. A mode's diffusivity sums its couplings to the others by the heat flux, and we gave that sum's delta function a Gaussian's standard deviation of 1.5 meV, which is four spacings of the lower half of the modes. The modes have Bose–Einstein statistics, and the structure is frozen at every temperature. Anharmonicity, the long free paths of sound waves, any electrons' heat and a film's interfaces are left out.", "known_error": "It usually reads low, and it failed its check on films. For about 55 bulk oxide glasses at room temperature, it gave a median 0.8 of the measured value, and 0.65 to 1.1 for eight in ten. About a quarter of those were measured as diffusivities, which we multiplied by our own heat capacities. For 19 oxide and nitride films the median was 0.8 too, but that range was 0.5 to 1.6, and it predicted the changes between one laboratory's films no better than assuming none. In–Zn and In–Ga–Zn oxides read 0.45 to 0.75, and no oxide of Hf or Zr could be checked. Other temperatures are nearly unchecked, and the cold values can be much lower still, as Si₃N₄'s was at 100 K.", "at_300_k_w_per_m_k": 0.953, "along_x_y_and_z_at_300_k_w_per_m_k": [0.932, 0.985, 0.94], "by_temperature_w_per_m_k": {"100 K": 0.425, "150 K": 0.629, "200 K": 0.774, "250 K": 0.877, "300 K": 0.953, "400 K": 1.05, "500 K": 1.11, "600 K": 1.15}}, "dielectric_response": {"method": "Perturbation theory in r²SCAN+rVV10 by our DFT code, on a shifted 2×2×2 mesh, with the ions' part from the harmonic modes at Γ. One soft mode can dominate that part in a cell.", "known_error": "These weren't themselves checked against measurements. In 356 oxide cells both constants were a median 2% above those of a method in VASP, whose static constant erred by about 25% against measured oxides. That one was 1.6 to 1.8 times too high for five of nine films with much La or Zr, and only 0.4 to 0.6 of the four highest measured constants, those of Nb₂O₅, SrTa₂O₆, LaLuO₃ and a bismuth borate.", "electronic_dielectric_constant": 2.83, "static_dielectric_constant": 7.91, "mean_born_charges_e": {"Al": 2.81, "Ba": 2.68, "Mg": 2.02, "N": -2.12, "O": -1.82, "Si": 3.14}}, "run_times": ["r²SCAN+rVV10 relaxation, perturbation theory with a field and Allen–Feldman sums in our DFT code (99 atoms): 409 s on 16 vCPUs (AMD EPYC)."]}